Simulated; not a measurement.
{"material": "A monolayer of AgSbP₂Se₆, of CuInP₂S₆'s type", "series": ["Monolayers of CuInP₂S₆'s type, with X, Sb and Se: the element X changes", "Monolayers of CuInP₂S₆'s type, with Ag, X and Se: the element X changes", "Monolayers of CuInP₂S₆'s type, with Ag, Sb and X: the element X changes"], "method": "Plane-wave PAW DFT in VASP, with static nuclei and a dipole correction, for a free-standing layer. It's relaxed in r²SCAN+rVV10 at 500 eV and 6×6 k-points, and everything is relaxed again in each of r²SCAN, PBEsol and LDA. The polar form's lattice is relaxed. HSE06 gives single points on the r²SCAN+rVV10 structures, at 350 eV and 3×3 k-points. Levels are generalised Kohn–Sham ones, on the mesh and the lines of symmetry, or for HSE06 on its mesh and at the main method's edges and valleys. Spin–orbit coupling is left out unless it's named, and starts with spin were tried in r²SCAN+rVV10. The layer's type of structure is assumed, and it may never have been made in that form. The polar form is tested by shaking it and relaxing it again without symmetry, in one cell. A reversal is the same in every cell, on the polar form's lattice. Its path is a climbing-image elastic band without symmetry, by way of the lowest of several forms that lie midway between the polarities. Any other of those that lies under that band's top gets a band too, and the lowest top, to within 1%, is the barrier. It's tested for a lower way beside it, by its curvatures or, if it's a midway form, by a shake. HSE06's barrier is only the highest of its energies at the summits and wells of r²SCAN+rVV10's path, and not its own saddle's. Real layers switch by nuclei and moving walls, so the barrier gives no coercive field or Curie temperature. The FFT grids are set by hand, so that compared runs share them, and VASP warns wherever one is under its accurate size.", "definitions": "The cell is hexagonal, with 10 atoms. The polar shift is the height of the mobile ion (Cu or Ag) over the middle of the chalcogens' two planes. The potential's step is the electrostatic potential in the vacuum above less that below, and so is positive where the dipole points up. An electron's vacuum level is that much higher below than above. The polarisation is the dipole per area, which is ε₀ times the step. The barrier is the top of the path over the polar form, with that form's lattice held.", "known_errors": ["Against measurements, r²SCAN+rVV10's mean absolute error, as a share of their mean, is 0.4% for lattice constants (16 values; 8% in changes between like cases, with 15 of 16 the right way; mark met); 21% for polar displacements in the types of NbOI₂ and CuInP₂S₆ (8 values, mostly too low; 33% in changes between like cases, with 5 of 5 the right way; mark missed); 5% for the metals' pairing in NbOI₂'s type (3 values, mostly too high; 16% in changes between like cases, with 3 of 3 the right way; mark met); and it's right on whether one cell is polar, antipolar or centred for 17 of 17 compounds (mark met). The marks are our own, and were set beforehand. Nearly all those measurements are of bulk crystals, and some at room temperature. They don't include the lattices of SnS, SnSe, GeS or GeSe, on which the methods differ far more.", "Polarisations and barriers weren't checked against measurements. In an early sample of these monolayers, r²SCAN+rVV10's barriers differ from the RPA's by 4.6% (4 cases, mostly above, and 8% at worst). A barrier depends steeply on the lattice. Repeats with other shakes and four times the search found no lower form, and moved the relaxed barriers by up to 0.2 meV a cell in SnS, GeSe and In₂Se₃, and 2.5 meV (0.9%) in CuInP₂S₆.", "In an early sample, Quantum ESPRESSO differs from VASP by 0.1% (2 cases, mostly below, and 0.8% at worst) in the polarisation, and 3.0% (2 cases, and 47% at worst) in the barrier. Each such percentage is the sum of the differences' sizes over the sum of the values'. A later case can differ by more than the sample's worst.", "Band edges and gaps weren't checked against measurements. These methods' gaps, HSE06's included, are usually under a free layer's quasiparticle gap."], "verdict": {"r²SCAN+rVV10": "It has no polar well of 0.1 meV a cell or more.", "r²SCAN": "It has no polar well of 0.1 meV a cell or more.", "PBEsol": "The polar form is a local minimum.", "LDA": "The polar form is a local minimum.", "methods_agree_on_whether_it_has_a_stable_polar_form": "no"}, "form_relaxed_from_a_polar_start": {"r²SCAN+rVV10": {"lattice_A": [6.614], "thickness_A": 3.56, "polar_shift_A": -0.003}, "r²SCAN": {"lattice_A": [6.658], "thickness_A": 3.55, "polar_shift_A": 0.001}, "PBEsol": {"lattice_A": [6.542], "thickness_A": 3.49, "polar_shift_A": 0.512}, "LDA": {"lattice_A": [6.476], "thickness_A": 3.45, "polar_shift_A": 0.561}, "r²SCAN+rVV10_bonds_A": ["Ag: 6 Se at 2.87", "Sb: 6 Se at 2.89"], "polarisation_pC_per_m": {"PBEsol": 2.21, "LDA": 2.38}, "potential's_step_V": {"r²SCAN+rVV10": -0.002, "r²SCAN": 0.001, "PBEsol": 0.25, "LDA": 0.268, "HSE06": -0.002}, "gap_eV": {"r²SCAN+rVV10": 1.598, "r²SCAN": 1.626, "PBEsol": 1.259, "PBEsol with spin–orbit coupling": 1.193, "LDA": 1.223, "HSE06": 2.054}, "valence_and_conduction_edges_against_the_vacuum_above_eV": {"r²SCAN+rVV10": [-5.612, -4.014], "r²SCAN": [-5.644, -4.018], "PBEsol": [-5.305, -4.046], "PBEsol with spin–orbit coupling": [-5.254, -4.06], "LDA": [-5.443, -4.22], "HSE06": [-5.888, -3.834]}, "their_places": {"r²SCAN+rVV10": ["0.44 of the way from Γ to K", "K"], "PBEsol with spin–orbit coupling": ["0.50 of the way from Γ to M", "Γ"], "HSE06": ["0.50 of the way from Γ to M", "K"]}}, "other_forms'_energies_on_that_lattice_meV_per_cell": {"with no polar shift": {"r²SCAN+rVV10": 0.0, "r²SCAN": -0.01, "PBEsol": 37.55, "LDA": 68.39}, "with the mobile ion in the middle plane, moved towards the other metal": {"PBEsol": "relaxes to no shift", "LDA": "relaxes to no shift"}, "with the mobile ion in the middle plane, moved towards the phosphorus": {"PBEsol": "relaxes to no shift", "LDA": "relaxes to no shift"}, "antipolar, with alternate rows of cells reversed": {"PBEsol": "relaxes to the polar form", "LDA": 42.2}}, "other_forms'_energies_on_their_own_lattices_meV_per_cell": {"with no polar shift": {"r²SCAN+rVV10": 0.0, "r²SCAN": -0.01, "PBEsol": 34.3, "LDA": 65.37}}, "reversal_with_the_lattice_held": {"barrier_meV_per_cell": {"PBEsol": 37.55, "LDA": 68.39}, "methods_agree_that_the_top_is_above_the_polar_form": "yes", "route": {"PBEsol": "By the form with no polar shift, which is its top to within 0.5 meV.", "LDA": "By the form with no polar shift, which is its top to within 0.5 meV."}}, "other_forms_in_larger_cells": {"search": "The learned potential PET-MAD relaxed 96 shaken starts in cells of 1×1, 2×1 and 1×2, on the polar form's lattice. It found no other form lower than 10 meV an atom above the polar one."}, "r²SCAN+rVV10_structure_relaxed_from_a_polar_start": {"cell_A": [[5.7282, -3.3072, 0.0], [5.7282, 3.3072, 0.0], [0.0, 0.0, 18.0]], "fractional_positions": {"Ag": "0.3333 0.3333 0.5001", "Sb": "0.6667 0.6667 0.5003", "P": "0.0000 0.0000 0.5630; 0.0000 0.0000 0.4375", "Se": "0.0029 0.3145 0.5992; 0.6829 0.3148 0.4013; 0.6826 0.0029 0.5992; 0.0022 0.6829 0.4013; 0.3145 0.6826 0.5992; 0.3148 0.0022 0.4013"}}, "run_times": ["r²SCAN+rVV10 relaxation in VASP, 3 runs (10 atoms): 175 to 1,840 s each on 16 vCPUs (AMD EPYC, Intel Xeon).", "r²SCAN+rVV10 single point and bands in VASP (10 atoms): 196 s on 32 vCPUs (Intel Xeon).", "r²SCAN+rVV10 relaxation in VASP, 2 runs (10 atoms): 216 to 246 s each on 8 vCPUs (AMD EPYC).", "r²SCAN+rVV10 relaxation in VASP (10 atoms): 780 s on 32 vCPUs (AMD EPYC).", "r²SCAN relaxation in VASP, 2 runs (10 atoms): 1,573 to 1,897 s each on 16 vCPUs (AMD EPYC, Intel Xeon).", "r²SCAN single point and bands in VASP (10 atoms): 133 s on 32 vCPUs (AMD EPYC).", "r²SCAN relaxation in VASP, 2 runs (10 atoms): 125 to 137 s each on 8 vCPUs (Intel Xeon).", "r²SCAN relaxation in VASP, 2 runs (10 atoms): 218 to 2,141 s each on 32 vCPUs (AMD EPYC).", "PBEsol relaxation in VASP, 5 runs (10 atoms): 278 to 1,235 s each on 8 vCPUs (AMD EPYC, Intel Xeon).", "PBEsol single point and bands in VASP (10 atoms): 115 s on 16 vCPUs (Intel Xeon).", "PBEsol single point and bands with spin–orbit coupling in VASP (10 atoms): 460 s on 32 vCPUs (AMD EPYC).", "PBEsol relaxation in VASP, 6 runs (10 to 20 atoms): 141 to 1,838 s each on 16 vCPUs (AMD EPYC, Intel Xeon).", "PBEsol elastic band in VASP (10 atoms): 642 s on 32 vCPUs (Intel Xeon).", "LDA relaxation in VASP, 5 runs (10 atoms): 270 to 1,466 s each on 8 vCPUs (AMD EPYC, Intel Xeon).", "LDA single point and bands in VASP (10 atoms): 145 s on 16 vCPUs (AMD EPYC).", "LDA relaxation in VASP, 5 runs (10 to 20 atoms): 161 to 1,862 s each on 16 vCPUs (AMD EPYC, Intel Xeon).", "LDA elastic band in VASP (10 atoms): 734 s on 32 vCPUs (AMD EPYC).", "HSE06 single point in VASP (10 atoms): 226 s on 32 vCPUs (AMD EPYC).", "r²SCAN+rVV10 single points with spin in VASP (10 atoms): 216 s on 16 vCPUs (AMD EPYC).", "a search for other forms with the learned potential PET-MAD (20 atoms): 206 s on 16 vCPUs (AMD EPYC)."]}